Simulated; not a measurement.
{"formula": "Pr3MoO7", "space_group": "P2_12_12_1", "property": "band gap", "method": {"name": "HSE06, without phonons or spin–orbit coupling", "program": "our DFT code", "known_error": "In our one test on a magnet of a 4d or 5d metal HSE06's gap was about 2 eV wider than the measured one, and in 44 magnetic insulators of 3d metals it missed by 0.7 eV on average."}, "notes": ["HSE06's band edges were sought on its k-mesh, at points where the ground state's bands lie at or near their edges, and where its own levels pointed to a narrower gap. So a place that symmetry doesn't fix is usually taken from those bands, and is only rough.", "Real 4f levels can lie within the gap, and absorb light below it.", "An atomic sphere holds only a third to three quarters of a 4d or 5d ion's spin.", "Coordinates of k are in the reciprocal axes of the conventional cell.", "The remaining notes are on the crystal's structure and ground state.", "Pr is calculated as trivalent, with its 4f electrons held in the core, so their moment and levels are left out. Its PAW file is pslibrary's, regenerated with an added f projector that was set by agreement with VASP.", "Pr's filled 4f level can really lie above the anions' bands, and narrow the gap greatly. Pr₂O₃'s measured optical gap is 3.9 eV (quoted by Boust et al., arXiv:2110.00400), while in our test HSE06 gave 5.3 with Pr's 4f shell frozen.", "The gap in r²SCAN+U may be too narrow, but a U on Mo or W can also open a gap in a crystal that is really a metal.", "r²SCAN+U can choose the wrong magnetic order, or give one to a crystal that really has none.", "A U can give moments to a compound with one d electron that really has none, as it does the metal SrVO₃, and VO₂, whose ions really pair."], "caution": "Some of these results are doubtful; see the notes after them.", "values": {"band_gap_eV": 1.99, "gap_type": "indirect", "valence_top_at": "near k = (0.37, 0.5, 0.5)", "conduction_bottom_at": "Γ", "least_direct_gap_eV": 2.16, "least_direct_gap_at": "zone-boundary point k = (0, 0, 0.5)", "sizes_of_the_largest_moments_within_atomic_spheres_μB": {"Mo": 0.47}}, "structure": {"cell": {"a": 7.682, "b": 7.649, "c": 10.978}, "sites": [["Pr", "4a", 0.0403, 0.0126, 0.2454], ["Pr", "4a", 0.1926, 0.2541, 0.5209], ["Pr", "4a", 0.2061, 0.2454, 0.9657], ["Mo", "4a", 0.0042, 0.5004, 0.7496], ["O", "4a", 0.0068, 0.7648, 0.3826], ["O", "4a", 0.038, 0.7488, 0.118], ["O", "4a", 0.082, 0.2556, 0.7438], ["O", "4a", 0.1252, 0.5544, 0.6088], ["O", "4a", 0.1759, 0.9642, 0.6284], ["O", "4a", 0.1877, 0.5344, 0.8721], ["O", "4a", 0.2086, 0.9604, 0.8719]], "relaxed_in": "r²SCAN+U (U = 2.7 eV on Mo)", "starting_structure": "a measured one from the Crystallography Open Database"}, "ground_state": {"method": "r²SCAN+U", "program": "our DFT code", "energy_above_hull_meV_per_atom": 0, "band_gap_eV": 1.68, "magnetic_order_without_4f_moments": "antiferromagnetic"}, "notes_on_the_results": {"notes": ["HSE06 can hold up moments and open a false gap in a compound of a 4d or 5d metal that is really a metal, as many ruthenates and molybdates are."]}, "run_times": {"this_property": ["Our DFT code, HSE06 single point with band energies, 2 runs (44 atoms, 18 k-points, bands at 7 k-points, spin-polarised): 26 to 27 min each on 32 vCPUs (AMD EPYC).", "Our DFT code, PBEsol+U single point, 2 runs (44 atoms, 4 k-points, spin-polarised): 47 to 53 s each on 4 vCPUs (AMD EPYC).", "Our DFT code, PBEsol+U search for the lowest filling of the orbitals (44 atoms, 4 k-points, spin-polarised, light settings): 7.0 min on 4 vCPUs (AMD EPYC).", "Together these used 29 vCPU-hours."]}}